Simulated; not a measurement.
{"film": "amorphous SiOCN with 11% H", "guest": "Zr", "charge": "0", "method": "Plane-wave PAW DFT in our DFT code, at Γ, in fixed periodic cells with one added atom of the guest. Many starts were proposed by a learned potential, and r²SCAN found every structure here, with a cutoff of 330 eV, coarse grids and a held total spin. Energies are single points at those structures, with a free spin and the program's search for lower electronic states, in r²SCAN, r²SCAN+rVV10 and PBEsol at 570 eV, and in HSE06 and DD-PBE0 at 510 eV. (The cutoffs are smooth, and the program's warnings quote their upper ends, 10% higher.) Another method may prefer another site, spin or path than r²SCAN's. DD-PBE0 is PBE0 with 1/ε∞ of exact exchange, here 0.36. A full shell with a wide gap was tested for a magnetic state only in r²SCAN. There is no spin–orbit coupling, and no thermal or zero-point term. A cell's highest filled and lowest empty Kohn–Sham levels are given where they lie at the guest, shifted for its images, which can put them outside the gap.", "cells": "The film is modelled by 5 periodic cells, with no surface, which were chosen from 12 for a low energy and a wide gap. Each was built from chosen groups, with no dangling bond, by Wooten, Winer and Weaire's bond switching on our own rough springs, at a chosen 2.25 g/cm³, so its chemistry is assumed, and a deposited film has more defects. The learned potential PET-MAD-S 1.6 then relaxed each, with or without a brief anneal, and kept whichever of 40 or more local disturbances lowered it, and r²SCAN+rVV10 relaxed it to zero stress. This record uses 3 of them.", "check_against_measurements": "This film and charge haven't been checked. In the method's main check, which it missed, singly charged ions' barriers in SiO₂ and As₂Se₃ were about a quarter too low. Six looser comparisons were from 56% too low to 31% too high, and four disputed or doubtful measurements were missed by factors of 2 to 9.", "known_errors": "Cells' barriers scatter by a median 21% of their mean. A missed chain leaves a barrier too high, and a missed site too low. Searched twice as hard from another seed, 11 barriers under 2.8 eV moved by a mean of 7% (37% at worst). Higher ones are usually too high: 11 moved by a mean of 12% (39% at worst), mostly downwards. The RPA, at r²SCAN's structures, differed from 113 full shells' barriers by a mean of 4%, and VASP's r²SCAN from 14 barriers by 1%. In cells four times as large, 9 barriers at charge +1 moved by a mean of 1.4%, and 3 other saddles weren't found again. Real films have rarer and deeper traps, and other defects, than a few small cells do.", "film_alone": {"atoms_in_a_cell": {"Si": 40, "O": 40, "N": 18, "C": 10, "H": 14}, "density_g_per_cm3": 2.35, "r²SCAN_permittivity_at_Γ_as_a_median_of_three_cells": {"static": 4.79, "optical": 2.75}, "gap_at_Γ_eV": {"r²SCAN": 4.75, "r²SCAN+rVV10": 4.66, "PBEsol": 4.15, "HSE06": 5.63, "DD-PBE0": 7.36}}, "definitions": "A cell's barrier is the highest top on the lowest chain of hops found that takes the guest from its lowest site to a site at least 10 Å away, and counts from the lowest site. The search, in r²SCAN, pulled the guest from the low sites in many directions, ran elastic bands between some of them, converged the saddles that mattered, and relaxed to both sides of each. The other methods were run only at the first site and r²SCAN's one or two highest tops, so they can miss their own highest. It's that atom's own barrier, with no field and no other defect. The charge is the whole cell's, and the barrier has no correction for its images. The film's strain energy is that of its atoms as they stand, with the guest taken away, over the untouched film. Its lasting change compares the last site with the first, each emptied and relaxed. Two of the film's atoms count as bonded up to 0.33 Å over their covalent radii's sum, unless both are Si, Ge, B or P and they share two or more N, O or C neighbours. A bond is listed as broken or made only if their distance also changes by over 0.5 Å, and a metal's contacts with metals, Si or Ge aren't listed.", "this_charge's_mean_energy_over_the_stablest_at_mid-gap_eV": {"r²SCAN": 0.0, "HSE06": 0.0}, "mean_barrier_eV": {"r²SCAN": 4.75, "r²SCAN+rVV10": 4.72, "PBEsol": 4.49, "HSE06": 4.8, "DD-PBE0": 4.97}, "methods_spread_percent_of_r²SCAN's": 10, "methods_agree_on_the_cells'_order": true, "rates": {"about": "log₁₀ of the rate a second of such a move, from each method's mean barrier, with an assumed prefactor of 10¹³ a second, no field, and the film and the charge unchanged. An error of 0.2 eV is 1.5 powers of ten at 400 °C.", "100 °C": {"r²SCAN": -51.2, "r²SCAN+rVV10": -50.7, "PBEsol": -47.6, "HSE06": -51.8, "DD-PBE0": -54.1, "r²SCAN's_slowest_and_fastest_cells": [-55.5, -47.6]}, "400 °C": {"r²SCAN": -22.6, "r²SCAN+rVV10": -22.3, "PBEsol": -20.6, "HSE06": -22.9, "DD-PBE0": -24.2, "r²SCAN's_slowest_and_fastest_cells": [-25.0, -20.6]}}, "by_cell": {"cell 1": {"search": "14 paths that a learned potential proposed, 755 pulls (306 of them drawing together atoms of the film that had lost a bond) and 8 bands met 384 sites and 93 converged saddles, in 31,961 force calls, of which the last 6,007 gained little or nothing.", "barrier_eV": {"r²SCAN": 5.07, "r²SCAN+rVV10": 5.04, "PBEsol": 4.69, "HSE06": 5.1, "DD-PBE0": 5.29}, "r²SCAN": {"lowest_site": {"film's_bonds_changed": {"broken": {"Si–O": 1, "N–H": 2, "C–H": 1}, "made": {"Si–H": 1, "N–H": 1}}, "neighbours_Å": "H 1.86, O 1.92, N 2.17, C 2.28, O 2.66, O 2.92", "guest's_Bader_charge_e": 2.41, "cell's_moment_μB": 0, "lowest_empty_level": {"over_the_film's_valence_edge_eV": 3.71, "share_on_the_guest": 0.54}, "film's_strain_energy_eV": 10.18, "atoms_within_3.6_Å_of_the_guest_xyz": "H -0.49 0.65 -1.67; O 1.81 0.43 0.46; N -0.88 1.57 1.20; C 0.19 -2.16 -0.69; O -0.33 -1.77 1.97; H -0.80 -2.61 -0.84; H -0.57 2.29 -1.66; O 1.80 -0.58 -2.22; Si 0.50 -2.85 0.98; Si -0.20 3.06 0.54; Si 1.14 -2.10 -2.28; Si 2.65 1.61 1.22; N -0.56 3.21 -1.18; Si -1.95 1.37 2.55; O -3.27 -0.87 -1.05"}, "highest_top": {"distance_from_the_lowest_site_Å": 8.1, "film's_bonds_changed_since_then": {"broken": {"Si–C": 1, "Si–H": 1, "N–H": 2}, "made": {"Si–O": 1, "N–H": 2, "C–H": 1}}, "neighbours_Å": "H 1.83, C 2.16, O 2.32, O 2.50, O 2.50, O 2.67", "guest's_Bader_charge_e": 2.21, "cell's_moment_μB": 0, "highest_filled_level": {"over_the_film's_valence_edge_eV": 1.29, "share_on_the_guest": 0.19}, "lowest_empty_level": {"over_the_film's_valence_edge_eV": 2.78, "share_on_the_guest": 0.65}, "film's_strain_energy_eV": 11.05}, "hops": [{"top_eV": 3.56, "top_is": "the highest point of a pull or a band, as no saddle converged", "neighbours_at_the_top_Å": "H 1.77, N 2.07, O 2.12, C 2.29, O 2.40, O 3.00", "next_site_eV": 1.18, "neighbours_there_Å": "H 1.78, O 1.94, N 2.20, C 2.31, O 2.67", "guest_moves_Å": 0.4, "film's_largest_move_Å": 2.7, "lesser_sites_passed": 1}, {"top_eV": 3.33, "neighbours_at_the_top_Å": "O 1.96, H 2.11, O 2.20, C 2.44, H 2.56", "next_site_eV": 1.24, "neighbours_there_Å": "H 1.78, O 1.92, C 2.35, N 2.46, O 2.49, N 2.75", "guest_moves_Å": 0.3, "film's_largest_move_Å": 3.1, "lesser_sites_passed": 1}, {"top_eV": 2.61, "neighbours_at_the_top_Å": "O 1.97, O 2.19, N 2.44, Si 2.54, N 2.58, N 2.83, C 3.07", "next_site_eV": 1.63, "guest_moves_Å": 1.9, "film's_largest_move_Å": 1.8, "lesser_sites_passed": 1}, {"top_eV": 4.16, "top_is": "the highest point of a pull or a band, as no saddle converged", "neighbours_at_the_top_Å": "H 1.87, O 2.12, N 2.35, O 2.47, O 2.90", "next_site_eV": 3.12, "neighbours_there_Å": "H 1.88, N 2.03, O 2.08, N 2.31, N 3.06", "guest_moves_Å": 4.0, "film's_largest_move_Å": 2.3, "lesser_sites_passed": 4}, {"top_eV": 4.16, "neighbours_at_the_top_Å": "H 1.88, N 2.32, O 2.34, N 2.35, O 2.40, N 2.45, Si 2.60", "next_site_eV": 2.85, "neighbours_there_Å": "H 1.83, C 2.19, O 2.29, N 2.44, N 2.62, Si 2.71", "guest_moves_Å": 2.4, "film's_largest_move_Å": 2.5, "lesser_sites_passed": 5}, {"top_eV": 5.07, "neighbours_at_the_top_Å": "H 1.83, C 2.16, O 2.32, O 2.50, O 2.50, O 2.67", "next_site_eV": 3.74, "neighbours_there_Å": "H 1.83, C 2.03, O 2.33, N 2.37, O 2.49", "guest_moves_Å": 4.6, "film's_largest_move_Å": 6.3, "lesser_sites_passed": 4}], "film's_bonds_changed_at_the_end": {"broken": {"Si–C": 1, "Si–H": 1, "N–H": 1, "C–H": 1}, "made": {"Si–H": 1, "Si–O": 1, "N–H": 1, "C–H": 1}}, "lasting_change_in_the_film_eV": -1.76}}, "cell 2": {"search": "10 paths that a learned potential proposed, 424 pulls (152 of them drawing together atoms of the film that had lost a bond) and 22 bands met 280 sites and 51 converged saddles, in 21,960 force calls, of which the last 7,765 gained little or nothing.", "barrier_eV": {"r²SCAN": 4.7, "r²SCAN+rVV10": 4.66, "PBEsol": 4.43, "HSE06": 4.79, "DD-PBE0": 4.93}, "r²SCAN": {"lowest_site": {"film's_bonds_changed": {"broken": {"Si–O": 1, "N–H": 1}, "made": {"Si–Si": 1}}, "neighbours_Å": "H 1.85, O 1.94, N 2.04, O 2.32, O 2.58, N 2.58", "guest's_Bader_charge_e": 2.35, "cell's_moment_μB": 0, "lowest_empty_level": {"over_the_film's_valence_edge_eV": 3.87, "share_on_the_guest": 0.57}, "film's_strain_energy_eV": 11.44}, "highest_top": {"distance_from_the_lowest_site_Å": 4.4, "film's_bonds_changed_since_then": {"broken": {"Si–O": 1}, "made": {"N–H": 1}}, "neighbours_Å": "O 1.78, H 1.98, N 2.36, O 2.37, H 2.60", "guest's_Bader_charge_e": 1.68, "cell's_moment_μB": 0.0, "guest's_Hirshfeld_moment_μB": 0.15, "highest_filled_level": {"over_the_film's_valence_edge_eV": 3.24, "share_on_the_guest": 0.38}, "film's_strain_energy_eV": 9.0, "atoms_within_3.6_Å_of_the_guest_xyz": "O -1.30 0.05 1.22; H -0.82 -1.75 -0.44; N -1.03 1.91 -0.93; O 1.50 1.81 -0.27; C -1.06 -1.74 -1.58; H 2.34 -1.01 -0.49; H -1.87 2.03 -0.38; Si 0.29 2.94 -0.42; H -0.97 -2.57 1.21; Si 0.55 -2.00 -2.52; Si 3.00 1.31 0.27; C 3.25 -0.48 -0.21; Si -1.20 1.69 -2.63; O 0.37 1.47 -3.00; H -1.97 1.39 2.42; H -3.30 -0.55 0.87; H -1.20 -2.85 -1.55; O 1.51 -2.82 -1.45; O -0.16 3.40 1.06"}, "hops": [{"top_is": "the highest point of a pull or a band, as no saddle converged", "neighbours_at_the_top_Å": "H 1.85, O 1.96, C 2.17, N 2.19", "neighbours_there_Å": "O 1.77, H 1.89, C 2.29, N 2.31, O 2.45", "guest_moves_Å": 4.2, "film's_largest_move_Å": 3.9, "lesser_sites_passed": 4}, {"neighbours_at_the_top_Å": "O 1.78, H 1.98, N 2.36, O 2.37, H 2.60", "neighbours_there_Å": "O 1.77, C 2.26, N 2.35, O 2.56, Si 2.66", "guest_moves_Å": 0.5, "film's_largest_move_Å": 4.0}, {"top_is": "the highest point of a pull or a band, as no saddle converged", "neighbours_at_the_top_Å": "O 1.79, H 2.21, O 2.44, O 2.55, H 2.59, Si 2.66", "neighbours_there_Å": "O 1.75, H 1.99, O 2.12, C 2.24, H 2.53, O 2.69", "guest_moves_Å": 3.0, "film's_largest_move_Å": 1.6, "lesser_sites_passed": 4}, {"neighbours_there_Å": "O 1.75, O 2.11, C 2.30, O 2.43, N 2.60", "guest_moves_Å": 1.8, "film's_largest_move_Å": 2.9, "lesser_sites_passed": 1}, {"top_is": "the highest point of a pull or a band, as no saddle converged", "neighbours_at_the_top_Å": "O 1.81, H 2.06, O 2.18, O 2.29, O 2.33", "neighbours_there_Å": "H 1.81, O 1.87, O 2.31, O 2.35, C 2.49", "guest_moves_Å": 2.7, "film's_largest_move_Å": 5.3}, {"neighbours_at_the_top_Å": "H 1.81, O 1.84, O 2.24, O 2.35, O 2.64, N 3.01", "neighbours_there_Å": "H 1.82, O 1.85, O 2.22, O 2.31, N 2.52, O 2.59", "guest_moves_Å": 2.0, "film's_largest_move_Å": 1.5}], "film's_bonds_changed_at_the_end": {"broken": {"C–H": 1}, "made": {"N–H": 1}}, "lasting_change_in_the_film_eV": 2.27}}, "cell 3": {"search": "7 paths that a learned potential proposed, 333 pulls (99 of them drawing together atoms of the film that had lost a bond) and 9 bands met 190 sites and 35 converged saddles, in 15,740 force calls, of which the last 7,878 gained little or nothing.", "barrier_eV": {"r²SCAN": 4.49, "r²SCAN+rVV10": 4.46, "PBEsol": 4.34, "HSE06": 4.5, "DD-PBE0": 4.69}, "r²SCAN": {"lowest_site": {"film's_bonds_changed": {"broken": {"Si–O": 3}}, "neighbours_Å": "O 1.96, O 1.98, O 2.05, O 2.41, Si 2.61", "guest's_Bader_charge_e": 2.37, "cell's_moment_μB": 2.0, "guest's_Hirshfeld_moment_μB": 0.42, "highest_filled_level": {"over_the_film's_valence_edge_eV": 1.95, "share_on_the_guest": 0.18}, "lowest_empty_level": {"over_the_film's_valence_edge_eV": 3.42, "share_on_the_guest": 0.25}, "film's_strain_energy_eV": 11.79, "atoms_within_3.6_Å_of_the_guest_xyz": "O -1.83 0.62 -0.28; O -0.05 -0.91 1.76; O 0.39 1.77 -0.97; O 2.04 1.08 0.72; Si 0.31 -2.20 -1.37; Si 1.63 2.41 -0.23; H -1.49 2.69 0.61; Si -2.75 0.80 -1.59; O -2.75 -1.60 0.88; Si -0.03 -2.29 2.59; O -2.08 -0.20 -2.76; N 3.20 -1.34 0.95"}, "highest_top": {"distance_from_the_lowest_site_Å": 5.7, "film's_bonds_changed_since_then": {"broken": {"Si–O": 2, "Si–C": 1}, "made": {"Si–O": 4, "Si–C": 1}}, "neighbours_Å": "O 1.92, N 2.51, H 2.52, O 2.81, O 2.87", "guest's_Bader_charge_e": 1.57, "cell's_moment_μB": 2.0, "guest's_Hirshfeld_moment_μB": 1.63, "lowest_empty_level": {"over_the_film's_valence_edge_eV": 3.51, "share_on_the_guest": 0.69}, "film's_strain_energy_eV": 6.93}, "hops": [{"top_eV": 3.2, "top_is": "the highest point of a pull or a band, as no saddle converged", "next_site_eV": 1.83, "neighbours_there_Å": "C 2.32, O 2.42, O 2.46, O 2.52, Si 2.62, N 2.80", "guest_moves_Å": 2.8, "film's_largest_move_Å": 2.3, "lesser_sites_passed": 3}, {"top_eV": 4.49, "neighbours_at_the_top_Å": "O 1.92, N 2.51, H 2.52, O 2.81, O 2.87", "next_site_eV": 1.46, "neighbours_there_Å": "O 2.03, N 2.08, N 2.62, Si 2.63, O 2.85", "guest_moves_Å": 5.5, "film's_largest_move_Å": 1.8, "lesser_sites_passed": 7}, {"top_eV": 3.25, "neighbours_at_the_top_Å": "O 1.99, N 2.06, Si 2.62", "next_site_eV": 0.98, "neighbours_there_Å": "O 2.00, N 2.42, O 2.47, Si 2.78", "guest_moves_Å": 0.5, "film's_largest_move_Å": 2.5, "lesser_sites_passed": 2}, {"top_eV": 4.24, "top_is": "the highest point of a pull or a band, as no saddle converged", "neighbours_at_the_top_Å": "O 2.16, O 2.24, O 2.35", "next_site_eV": 1.88, "neighbours_there_Å": "N 2.23, N 2.41, O 2.50, Si 2.60, O 2.67, O 2.82", "guest_moves_Å": 0.9, "film's_largest_move_Å": 2.4}, {"top_eV": 3.87, "neighbours_at_the_top_Å": "O 2.06, O 2.21, O 2.27, N 2.41, Si 2.66, N 2.69", "next_site_eV": 2.02, "neighbours_there_Å": "O 1.97, O 2.27, O 2.33, O 2.41, Si 2.62, O 2.76", "guest_moves_Å": 4.6, "film's_largest_move_Å": 1.4, "lesser_sites_passed": 1}, {"top_eV": 3.95, "neighbours_at_the_top_Å": "O 2.00, O 2.33, O 2.37, O 2.52", "next_site_eV": 3.95, "neighbours_there_Å": "O 2.02, O 2.36, O 2.38, O 2.52, O 2.93", "guest_moves_Å": 1.6, "film's_largest_move_Å": 0.7}], "film's_bonds_changed_at_the_end": {"broken": {"Si–O": 3, "Si–C": 1, "Si–N": 1}, "made": {"Si–Si": 1, "Si–O": 5, "Si–C": 1, "Si–N": 1}}, "lasting_change_in_the_film_eV": 0.57}}}, "doubts": ["Some of these results are doubtful; see the notes after them."], "notes_on_the_results": {"doubts": ["In cell 2 the guest leaves the film damaged, so a lower way probably exists, which may be a collective one.", "In the single step over the highest top in cell 2, one of the film's atoms moves 4.0 Å, and the guest only 0.5 Å. That may be what frees the guest, or a lower chain may avoid it.", "At the highest top in cell 3, in r²SCAN, r²SCAN+rVV10 and PBEsol, an electron lies in the film, away from the guest."]}, "run_times": ["further relaxations at one charge, in r²SCAN at the searches' cutoff, in our DFT code, 3 runs (123 atoms): 107 to 208 s each on one H100.", "a stretch of the search for hops, in r²SCAN at the searches' cutoff, in our DFT code, 7 runs (123 atoms): 377 to 2,561 s each on one H100.", "searches for saddles and their ends with a learned potential, and not DFT, 6 runs (123 atoms): 617 to 820 s each on one shared H100.", "saddles from proposed paths, in r²SCAN at the searches' cutoff, in our DFT code, 3 runs (123 atoms): 321 to 478 s each on one H100.", "bands that could complete a lower chain, in r²SCAN at the searches' cutoff, in our DFT code, 3 runs (123 atoms): 16 to 80 s each on one H100.", "single points in r²SCAN, with the search for lower states, in our DFT code, 12 runs (122 to 123 atoms): 64 to 1,346 s each on 8 vCPUs (AMD EPYC 9755).", "single points in r²SCAN, then r²SCAN+rVV10, then PBEsol, with the search for lower states, in our DFT code, 7 runs (123 atoms): 203 to 930 s each on 8 vCPUs (AMD EPYC 9755).", "single points in HSE06, then DD-PBE0, with the search for lower states, in our DFT code, 7 runs (123 atoms): 35 to 61 s each on one H100.", "relaxations of the film with the guest taken out, in r²SCAN at the searches' cutoff, in our DFT code, 3 runs (122 atoms): 482 to 518 s each on 4 vCPUs (AMD EPYC 9755)."]}